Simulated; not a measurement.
{"formula": "CoVO4", "space_group": "C2/m", "property": "orbital make-up of the electronic states", "method": {"name": "r²SCAN+U (U = 2.3 eV on Co and 1 eV on V), with Löwdin's projections of the states", "program": "our DFT code", "known_error": "In our tests on eleven compounds of Cr to Ni, VASP's U, which acts on other orbitals than our DFT code's, gave the d states 1 to 9 points more of the valence edge, in one made the lowest empty state another band's, and moved the d states' centre up by up to 0.4 eV and the anion's p down by up to 0.6 in the five where those were compared, while another choice of orbitals often changes a share by 10 to 60% of itself."}, "notes": ["Our DFT code projects the states on free atoms' orbitals, made orthogonal by Löwdin's method, and our own script averages over energy, so counts and shares are approximate.", "A shell's centre is the mean energy of the middle 80% of its filled states, over all its element's atoms, and its marks are the means around their 10% and 90% points. Its count includes its share of the bonds, so a formally empty shell has one too.", "What a shell has below the lowest energy that is counted, as in the 2s bands of N, O and F, is left out, so its count can be short.", "Energies are from the valence-band top, and states are counted down to −12 eV. A shell may have gaps between its marks, so its centre is a mean and needn't be a level. Weight in a distant band can pull a mark far out, and the centre too.", "The U lowers the filled states of the shell that it acts on and raises the empty ones, so these figures depend on its size.", "The shares of the highest filled and the lowest empty state are means over any states that are degenerate with them. Those within 0.3 eV can differ, since a flatter band nearby can outweigh that state.", "The rest of the states lies in shells that aren't named, such as most elements' outer s, or in no orbital, as between the atoms. Most metals' empty p shells aren't projected on, so their neighbours' counts and shares take in part of that weight.", "The remaining notes are on the crystal's structure and ground state.", "In a compound of low-spin Fe, Co or Ni without moments, the gap in r²SCAN+U can be too wide as well as too narrow."], "values": {"filled_shells": {"Co 3d": {"electrons_per_atom": 7.1, "centre_eV": -2.28, "lower_mark_eV": -5.3, "upper_mark_eV": -0.4}, "V 3d": {"electrons_per_atom": 2.9, "centre_eV": -3.79, "lower_mark_eV": -5.6, "upper_mark_eV": -1.3}, "O 2p": {"electrons_per_atom": 4.8, "centre_eV": -3.23, "lower_mark_eV": -5.6, "upper_mark_eV": -0.7}}, "shares_within_0.3_eV_of_the_valence_band_top_percent": {"O 2p": 63, "Co 3d": 34, "V 3d": 2, "the rest": 1}, "shares_within_0.3_eV_of_the_conduction_band_bottom_percent": {"V 3d": 41, "Co 3d": 39, "O 2p": 14, "the rest": 6}, "shares_of_the_highest_filled_state_percent": {"O 2p": 67, "Co 3d": 32, "V 3d": 1, "the rest": 1}, "shares_of_the_lowest_empty_state_percent": {"Co 3d": 66, "O 2p": 15, "V 3d": 13, "the rest": 6}}, "structure": {"cell": {"a": 11.616, "b": 3.671, "c": 6.273, "beta": 107.87}, "sites": [["Co", "4i", 0.2071, 0, 0.3221], ["V", "4i", 0.1023, 0, 0.7349], ["O", "4i", 0.0506, 0, 0.3465], ["O", "4i", 0.147, 0, 0.0087], ["O", "4i", 0.2604, 0, 0.6405], ["O", "4i", 0.3673, 0, 0.3121]], "relaxed_in": "r²SCAN+U (U = 2.3 eV on Co and 1 eV on V)", "starting_structure": "a calculated one from the Alexandria database"}, "ground_state": {"method": "r²SCAN+U", "program": "our DFT code", "energy_above_hull_meV_per_atom": 38, "magnetic_order": "none"}, "run_times": {"this_property": ["Our DFT code, r²SCAN+U single point with density of states (12 atoms, 245 k-points, 2,560-point k-mesh for the density of states): 40 s on 16 vCPUs (AMD EPYC)."]}}